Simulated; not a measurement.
{"formula": "HgCr2S4", "space_group": "Fd-3m", "property": "magnetic ground state among collinear orders", "method": {"name": "r²SCAN", "program": "dft", "known_error": "On insulators without a U in our tests, it told rightly whether a magnet has a net moment or is an antiferromagnet in 124 of 135, missed measured ordered moments by 0.4 μB on average, and gave an order to 9 of 22 that really have none. Its competing phases and elements may have used one too. Put on one zero, their energies agreed within 0.13 meV per atom in nine of ten, but about one magnetic run in fifty ended in another state."}, "notes": ["The moments are spins alone, and a site's is that within a sphere whose radius is about 0.4 of its atom's shortest bond.", "The values with spin–orbit coupling rest on a further run, with no atom moved and the spins started along c. All the others leave it out."], "caution": "Some of these results are doubtful; see the notes after them.", "values": {"magnetic_order": "ferromagnetic", "kind_of_order_is_decided_in_this_method": true, "net_moment_μB_per_formula_unit": 6.0, "magnetisation_T": 0.51, "site_moments_μB": {"Cr": 2.8, "S": -0.07}, "with_spin_orbit": {"sizes_of_spin_moments_μB": {"Cr": 2.8}, "net_spin_moment_μB_per_formula_unit": 6.0}, "without_it_on_the_same_k_points": {"sizes_of_spin_moments_μB": {"Cr": 2.8}, "net_spin_moment_μB_per_formula_unit": 6.0}, "list_of_orders": [{"order": "parallel spins", "energy_meV_per_magnetic_atom": 0}, {"order": "spins opposed in 1/4 of the Cr–Cr pairs at 3.64 Å and half at 6.30 Å", "energy_meV_per_magnetic_atom": 12.4}, {"order": "spins opposed in 1/3 of the Cr–Cr pairs at 3.64 Å and 2/3 at 6.30 Å", "energy_meV_per_magnetic_atom": 15.9}, {"order": "spins opposed in 2/3 of the Cr–Cr pairs at 3.64 Å and 1/3 at 6.30 Å", "energy_meV_per_magnetic_atom": 43}]}, "measured": ["The measured magnetic order is antiferromagnetic, in a spiral pattern, from susceptibility and heat capacity, on a single crystal, at low temperature (Tsurkan et al., arXiv:cond-mat/0603348, 2006).", "The measured ordered moment of its Cr atoms is 2.7 ± 0.1 μB, at 1.5 K, by neutron diffraction, on a powder (Chapon et al., arXiv:cond-mat/0608031, 2006).", "A real order can be non-collinear, or repeat over a longer distance than any of the few arrangements that are calculated.", "An ordered moment that is measured by neutrons includes the orbital part, and in an antiferromagnet is lowered by zero-point fluctuations of the spins, while a calculated one is the spin within a sphere.", "Measured: ordered moment 2.71 μB (for Cr, 4.2 K).", "Measured: ordered moment 2.7 μB (for Cr, 1.5 K, neutron powder diffraction).", "Measured: saturation moment per atom 0.8571 μB (2 K, SQUID magnetometry).", "Measured: saturation moment per atom 0.764 μB (spinel).", "Measured: saturation moment per atom 0.757 μB (spinel, 4 K)."], "structure": {"origin_choice": 2, "cell": {"a": 10.295}, "sites": [["Hg", "8a", 0.125, 0.125, 0.125], ["Cr", "16d", 0.5, 0.5, 0.5], ["S", "32e", 0.2658, 0.2658, 0.2658]], "relaxed_in": "r²SCAN", "starting_structure": "a calculated one from the Materials Project"}, "ground_state": {"method": "r²SCAN", "program": "dft", "energy_above_hull_meV_per_atom": 0}, "notes_on_the_results": {"notes": ["By their coarse meshes of k-points, the list's energies can be several meV off.", "This is the lowest state found from six collinear starts. The list's distances and energies, per Cr, are from rougher runs with fewer k-points, on the structure relaxed from parallel spins. With the two compared states relaxed and with the full k-points, the best other state lies 12.2 meV per Cr higher. The gap depends on the magnetic order: on the k-points of the final runs in r²SCAN, an order with opposed spins at +12.2 meV per Cr has a gap about 0.8 eV wider than the given order's. The list leaves out further states, from +50 up.", "Without a U, the gap in r²SCAN of a compound with moments on an open d shell can be several times too narrow."]}}